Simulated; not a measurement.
{"formula": "Ba2YCu3O7", "space_group": "Pmmm", "property": "Bader charges", "method": {"name": "r²SCAN, with Bader's analysis of the density", "program": "our DFT code", "known_error": "In our tests on over 100 crystals, our DFT code's and VASP's mean charges of an element differed by 0.01 e in the median, and by about 0.3 e at most, in perchlorates, where our DFT code's match a calculation with all the electrons."}, "notes": ["Sites are numbered by element in the order of the structure's list, and are given only where an element's atoms differ by 0.05 e or more.", "A Bader charge is not an oxidation state: in a salt it's usually smaller, and in an alloy it also counts how the atoms share the space.", "Our own script averages the atoms' charges, and gives any maximum of the density on a bond between two like atoms of a non-metal or metalloid to those atoms.", "Electrons between the atoms, as in an electride, count as an atom's unless the density has a maximum there.", "The remaining notes are on the crystal's structure and ground state.", "Without a U, r²SCAN can turn an insulating oxide or halide with moments into a metal.", "r²SCAN can give a metal moments that are too large, or that the real one lacks, and can choose the wrong order."], "values": {"mean_charges_e": {"Ba": 1.55, "Y": 2.25, "Cu": 1.11, "O": -1.24}, "charges_of_unlike_sites_e": {"Cu1": 1.07, "Cu2": 1.13, "O1": -1.16, "O2": -1.26, "O3": -1.26, "O4": -1.24}, "mean_basin_volumes_Å3": {"Ba": 21.8, "Y": 11.8, "Cu": 10.4, "O": 12.2}}, "structure": {"cell": {"a": 3.819, "b": 3.868, "c": 11.639}, "sites": [["Ba", "2q", 0, 0, 0.318], ["Y", "1a", 0, 0, 0], ["Cu", "1h", 0.5, 0.5, 0.5], ["Cu", "2t", 0.5, 0.5, 0.1455], ["O", "1d", 0.5, 0, 0.5], ["O", "2r", 0, 0.5, 0.1221], ["O", "2s", 0.5, 0, 0.1224], ["O", "2t", 0.5, 0.5, 0.3411]], "relaxed_in": "r²SCAN", "starting_structure": "a measured one from the Crystallography Open Database"}, "ground_state": {"method": "r²SCAN", "program": "our DFT code", "energy_above_hull_meV_per_atom": 9, "magnetic_order": "antiferromagnetic"}, "run_times": {"this_property": ["Our DFT code, r²SCAN single point with Bader charges (26 atoms, 243 k-points, spin-polarised): 37 s on 16 vCPUs (AMD EPYC)."]}}